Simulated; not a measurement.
{"formula": "GaAlP2", "space_group": "I-42d", "property": "barrier to an ion's migration", "of": {"ion": "Al", "charge": 3, "mechanism": "interstitial", "path": "the easiest that leads in all three directions"}, "method": {"name": "r²SCAN in a supercell, on paths from nudged elastic bands in the learned potential PET-MAD", "program": "The DFT code, with UPET 0.3.1 and ASE 3.30 for the paths", "known_error": "For insulators' own interstitials we have compared only four barriers with measurements, and plain r²SCAN was 0.2 to 0.4 eV too low for F in three fluorites, and 0.06 for Ag in AgBr; the highest of those barriers is about 1.0 eV."}, "notes": ["The barrier is the least energy, above the lowest form of one isolated interstitial, at which the hops that were found join into one network in three directions. The energy to make the interstitial, its binding to other defects, and zero-point motion are left out.", "The supercell has 64 atoms and repeats every 10.9 Å, with the crystal's lattice held. The interstitial is made by adding Al³⁺, against a uniform background charge, so no polaron goes with it. A real interstitial may take a lower charge than that.", "The potential's own figures, the hops' lengths and the size corrections come from structures that the learned potential PET-MAD relaxed and DFT didn't. The potential was trained on r²SCAN, and has no notion of charge.", "Each energy has its own size correction, for the strain between the defect and its periodic copies, which the potential finds in a cell of 320 atoms.", "The search follows a limited number of forms and hops, and can miss a lower path.", "Fixed settings of the search for hops, unless a run says otherwise: BFGS relaxes the defect's forms to 0.015 eV/Å or for 150 steps, whichever comes first. Each hop is first relaxed halfway along, in up to 5 of the roomiest ways past the atoms in between. Only hops that may bear on a barrier, and a few more, get a band, by one of those ways. Another way gets one only if its middle lies below that band's top, so a lower way can be missed. A band starts with 5 to 9 images between its ends, and has springs of 1 eV/Å² and the improved tangent. FIRE moves it to 0.3 eV/Å or for 25 steps, and then, with its top image climbing and looser limits for the others, to 0.04 eV/Å or for 80 steps. A band that passes a resting place is split there. A top image that hasn't settled is then moved on its own, by BFGS. A hop is given up if its ends relax to other places, if over 0.12 eV/Å is left on its top image, or if an atom jumps over 2.2 Å between images. In a larger cell BFGS relaxes each form and saddle to 0.01 eV/Å or for 110 steps, with a saddle kept from moving along its unstable mode, or along its band if none is found. It counts as lost there if its fastest atom's distance to one of its 4 nearest neighbours changes by over 0.3 Å. Any band still running 120 minutes into the search is stopped, and so is any relaxation at 180 minutes.", "Fixed settings of the denser bands in PET-MAD: up to 12 hops that still have no saddle, and may decide the easiest path or the barrier that was asked for, get such bands from two starts, and keep the lower. Those have 7 to 35 images between their ends, whatever number the run has set, and springs of 5 eV/Å². FIRE moves them whole for up to 250 steps, and only then do their top images climb, by BFGS. They are given up 220 minutes into the search, and in this potential the search's other two limits on time are 180 minutes longer than usual.", "Fixed settings of DFT's correction of a hop: it takes up to 10 quasi-Newton steps, which start from the potential's force constants and move no atom over 0.2 Å. They end once the next is predicted to change the energy by under 0.02 eV, or 0.06 after the last that is allowed, and that change is added. A saddle whose first forces reach 0.15 eV/Å (rms) is also tested by a step off it, if any step is left.", "The remaining notes are on the crystal's structure and ground state.", "The gap in r²SCAN is typically 20 to 30% too narrow, by our tests."], "structure": {"cell": {"a": 5.465, "c": 10.935}, "sites": [["Ga", "4a", 0, 0, 0], ["Al", "4b", 0, 0, 0.5], ["P", "8d", 0.2496, 0.25, 0.125]], "relaxed_in": "r²SCAN", "starting_structure": "a calculated one from the Alexandria database"}, "values": {"barrier_in_all_three_directions_eV": 1.33, "hops_calculated_in_DFT": [{"between": "form A and form B", "length_Å": 2.29, "direction": "along ⟨221⟩", "saddle_above_the_lowest_form_eV": 1.29}, {"between": "form A and form B", "length_Å": 2.45, "direction": "along ⟨221⟩", "saddle_above_the_lowest_form_eV": 1.33}], "neighbours_of_the_moving_ion": {"at_the_limiting_saddle": "3 P at 2.31 Å and 1 Ga at 2.55 Å", "nearest_other_atom_there": "Al at 2.59 Å", "nearest_P_there_had_they_not_moved": "2.30 to 2.35 Å"}, "size_correction_in_the_barrier_eV": 0.04, "by_the_learned_potential_alone": {"barrier_in_all_three_directions_eV": 1.28, "energies_along_the_limiting_hop_without_size_correction_eV": [0.0, 0.35, 0.99, 1.24, 1.04, 0.69, 0.57], "limiting_hop_bows_by_Å": 0.0}}, "ground_state": {"method": "r²SCAN", "program": "dft", "energy_above_hull_meV_per_atom": 4, "magnetic_order": "none"}, "notes_on_the_results": {"notes": ["As the potential relaxes it, without DFT, the interstitial can rest in several forms. Form A is at (0.50, 0.00, 0.00), with 4 P at 2.37 Å, 3 Ga at 2.89 Å and 3 Al at 2.87 Å. Form B, which is 0.68 eV higher, is at (0.25, 0.27, 0.38), with 2 Ga at 2.57 Å, 6 P at 2.60 to 2.83 Å and 2 Al at 2.61 Å.", "On the potential's interstitial and saddle, r²SCAN found forces of 0.15 eV/Å (rms). Relaxing them in r²SCAN moved atoms by up to 0.19 Å. That took 1 step for the interstitial and 1 step for the saddle.", "Of 4 candidate hops, the potential has a finished band for each. With no correction for the cell's size, it has the limiting hop's top at 1.24 eV. The lowest hops that this calculation left to the potential are one from form B to form B, in which 2 atoms move together, by 2.44 and 2.44 Å, with its top at 1.53 eV; one from form B to form B, in which 2 atoms move together, by 2.43 and 2.43 Å, at 1.53 eV.", "The easiest path, which crosses the crystal along a, or along a like direction in a separate row, takes 1.29 eV, by a calculation that rests partly on structures which only the potential relaxed.", "In the supercell the potential has 1.12 eV for the saddle that limits its own easiest path, and on the same structures, with no atom moved, a second potential, PET-OMat, has 1.08 eV."]}, "run_times": {"this_property": ["The learned potential PET-MAD, relaxations and nudged elastic bands for an interstitial's hops, then single points of the smaller cell in PET-OMat (65 atoms, at least 4 paths, minima and saddles relaxed again with 321 atoms): 3.2 min on 16 vCPUs (AMD EPYC).", "The learned potential PET-MAD, finite-difference Hessian to precondition DFT's steps, 3 runs (65 atoms): 55 to 56 s each on 4 vCPUs (AMD EPYC), summing to 2.8 min.", "r²SCAN single point, 8 runs (65 atoms, 1 k-point, charged cell): 17 to 23 s each on 4 vCPUs (AMD EPYC), summing to 2.6 min.", "Together these used 72 vCPU-minutes."]}}